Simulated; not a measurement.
{"formula": "C18H13NO", "space_group": "C2/c", "property": "band gap under pressure", "method": {"name": "r²SCAN+rVV10, from cells of slightly less and more volume with the shape and atoms relaxed, at 0 K", "program": "dft", "known_error": "In our tests of r²SCAN on nine mostly stiff crystals without moments, the gap's dE/d ln V was on average 1.0 eV from the measured one and its dE/dP 7 meV per GPa, though a soft crystal's error per GPa can be many times that."}, "notes": ["Its molecules, chains or layers are only weakly bound to one another, so the modulus, and any slope per GPa, is rough.", "The remaining notes are on the crystal's structure and ground state.", "In a crystal of molecules, the gap in r²SCAN+rVV10 was typically 35 to 45% narrower than by G₀W₀ in our tests."], "caution": "Some of these results are doubtful; see the notes after them.", "values": {"gap_slope_with_pressure_meV_per_GPa": -107, "gap_slope_with_log_volume_eV": 1.24, "least_direct_gap_slope_with_log_volume_eV": 0.99, "hydrostatic_bulk_modulus_GPa": 11.6}, "structure": {"cell": {"a": 14.212, "b": 10.575, "c": 10.217, "beta": 127.08}, "sites": [["C", "4e", 0, 0.0812, 0.25], ["C", "4e", 0, 0.8183, 0.25], ["C", "8f", 0.067, 0.4841, 0.218], ["C", "8f", 0.0683, 0.3833, 0.717], ["C", "8f", 0.0673, 0.0152, 0.3976], ["C", "8f", 0.068, 0.1163, 0.898], ["C", "8f", 0.1321, 0.4148, 0.1839], ["C", "8f", 0.1371, 0.3233, 0.6801], ["C", "8f", 0.1997, 0.4757, 0.1455], ["C", "8f", 0.2017, 0.6067, 0.1437], ["H", "4e", 0, 0.1838, 0.25], ["H", "8f", 0.1207, 0.0652, 0.5135], ["H", "8f", 0.1214, 0.1679, 1.0126], ["H", "8f", 0.1269, 0.3126, 0.1846], ["H", "8f", 0.1382, 0.2211, 0.6776], ["H", "8f", 0.2487, 0.4212, 0.1151], ["H", "8f", 0.2524, 0.3447, 0.6116], ["O", "4e", 0, 0.4174, 0.25], ["N", "4e", 0, 0.6832, 0.25]], "relaxed_in": "r²SCAN+rVV10", "starting_structure": "a measured one from the Crystallography Open Database"}, "ground_state": {"method": "r²SCAN+rVV10", "program": "dft", "energy_above_hull_meV_per_atom": 206, "band_gap_eV": 2.55, "magnetic_order": "none"}, "notes_on_the_results": {"notes": ["With 2% less and more volume (steps of 0.02 in ln V), and the shape and atoms relaxed, the pressure changes by +0.25 and −0.21 GPa, which is a bulk modulus of 11.6 GPa. Each 1% of volume changes a by 0.42%, b by 0.17% and c by 0.27%, and the angles too.", "The r²SCAN+rVV10 gap changes by −25 meV when squeezed and by +25 meV when stretched, so dE/d ln V is 1.24 eV and dE/dP is −107.4 meV per GPa.", "The least direct gap changes by −19 meV when squeezed and by +20 meV when stretched, so its dE/d ln V is 0.99 eV and its dE/dP is −85.3 meV per GPa.", "A slope of under 1 eV in the volume is within the method's error, so even its sign is unsure.", "The remaining notes are on the crystal's structure and ground state.", "Its volume ends 6% smaller than in the measured structure from which it began. The calculation leaves out thermal and zero-point expansion."]}, "run_times": {"this_property": ["r²SCAN+rVV10 relaxation in a fixed cell, 9 runs (66 atoms, 72 k-points): from 32 s (1 step) to 83 s (8 steps) on 16 vCPUs (Intel Xeon), summing to 7.5 min.", "r²SCAN+rVV10 single point with band energies, 3 runs (66 atoms, bands at 18 k-points): from 17 s (16 k-points) to 26 s (18 k-points) on 16 vCPUs (Intel Xeon), summing to 65 s.", "Together these used 2.3 vCPU-hours."]}}